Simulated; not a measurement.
{"formula": "VZnGa", "space_group": "P4/nmm", "property": "magnetic ground state among collinear orders", "method": {"name": "r²SCAN", "program": "dft", "known_error": "On metals of V to Ni other than oxides and halides in our tests, it told rightly whether a magnet has a net moment or is an antiferromagnet in 82 of 96, made strong magnets' net moments 14% too large on average, and gave moments to 13 of 22 that have no magnetic order. Its competing phases and elements may have used any of our builds. Put on one zero, their energies agreed within 0.13 meV per atom in nine of ten, but about one magnetic run in fifty ended in another state."}, "notes": ["The moments are spins alone, and a site's is that within a sphere whose radius is about 0.4 of its atom's shortest bond.", "Plain r²SCAN's moments in the antiferromagnetic metals that we tested were about right where the measured ones are large, but 1 to 2 μB too high where those are about 2 μB or less. Plain r²SCAN also gives moments, small or large, to many metals that have no magnetic order."], "caution": "Some of these results are doubtful; see the notes after them.", "values": {"magnetic_order": "antiferromagnetic", "kind_of_order_is_decided_in_this_method": true, "net_moment_μB_per_formula_unit": 0.0, "site_moments_μB": {"V": [1.49, -1.49]}, "list_of_orders": [{"order": "the ground state's order (spins opposed in all of the V–V pairs at 2.56 Å and all at 7.37 Å)", "energy_meV_per_magnetic_atom": -29}, {"order": "spins opposed in all of the V–V pairs at 2.56 Å and none at 7.37 Å (1.2 μB on V)", "energy_meV_per_magnetic_atom": -26}, {"order": "no moments", "energy_meV_per_magnetic_atom": 0}]}, "structure": {"origin_choice": 2, "cell": {"a": 3.273, "c": 8.2}, "sites": [["V", "2c", 0.25, 0.25, 0.0743], ["Zn", "2c", 0.25, 0.25, 0.4142], ["Ga", "2c", 0.25, 0.25, 0.7538]], "relaxed_in": "r²SCAN", "starting_structure": "a calculated one from the Alexandria database"}, "ground_state": {"method": "r²SCAN", "program": "dft", "energy_above_hull_meV_per_atom": 107}, "notes_on_the_results": {"notes": ["By their coarse meshes of k-points, the list's energies can be several meV off.", "Spins are opposed in all of the V–V pairs at 2.62 Å and in none at 3.27 Å. The spins form alternating (100) layers, 1.6 Å apart. Only some starts reach its moments, and DFT often gives such a metal moments that the real one lacks, so this one's may not be real.", "This is the lowest state found from nine collinear starts. The list's distances and energies, per V, are from rougher runs with fewer k-points, on the structure relaxed from parallel spins. With the two compared states relaxed and with the full k-points, this state lies 46 meV per V below the state without moments."]}}